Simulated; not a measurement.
{"material": "amorphous Hf₉₄Zr₆ oxynitride with 45% N", "family": "amorphous high-κ oxides", "design": {"base": "Hf", "second": "Zr", "second_percent": 6, "third": null, "third_percent": 0, "fourth": null, "fourth_percent": 0, "nitrogen": 45}, "nominal_atomic_percent": {"Hf": 35.71, "N": 27.91, "O": 34.11, "Zr": 2.28}, "method": "One cell of this glass, which learned potentials quenched from the melt and DFT then relaxed. One cell's values scatter about the glass's. Springs kept the hot anions from pairing. So fast a quench leaves more disorder than a real glass has, and the composition may really crystallise or unmix. VASP then calculated the cells in r²SCAN+rVV10 at one k-point, without spin. A cell counts as relaxed if no force is over 0.15 eV/Å. A learned potential proposes how the ions follow a strain or a field, and directions in which it slides are pinned. That can leave one cell's modulus a fifth too high. The moduli are Voigt's averages, an upper bound. Neighbours are counted within 1.32 times the cation's usual distance to its three nearest anions, and their means are over the cations. The mean bond length averages each kind of bond's median. The formation energy is from the elements' crystals and molecules, whose runs had their own cutoff and k-meshes, with no correction. The electrons' responses are plain r²SCAN's. The spectrum is of independent electrons on a finer mesh, with the empty bands raised by HSE06's shift. Tauc's line is fitted where α is 30,000 to 200,000 per cm, and no gap is given where it ends well below the cells' lowest transitions. The index is at 633 nm, from ε∞ in a finite field, with that spectrum's dispersion.", "check_against_measurements": {"summary": "Against measurements on dense films and bulk glasses of oxides and oxynitrides, this method's mean error, and its root-mean-square error in a change, were: density 1% low and 5% (45 cases); Young's modulus 18% low and 21% (29 cases); index 1% high and 3% (34 cases); dielectric constant κ 3% low and 37% (76 cases); Tauc gap 13% low and 23% (31 cases, and 1 with no value). Over amorphous materials of all sorts, they were 1% high and 2% for 50 bond lengths, and 1% high and 13% for 53 coordination numbers. No formation energy or thermal conductivity was compared.", "properties": {"density": {"bar": "met", "least_change_taken_as_resolved": "12%"}, "Young's modulus": {"bar": "missed, with an error in a change of 21% (23% among films), against a bar of 11% and 64% for predicting no change", "least_change_taken_as_resolved": "26%"}, "refractive index": {"bar": "missed, with an error in a change of 4.1% among films, against a bar of 3.5% and 19% for predicting no change", "least_change_taken_as_resolved": "7%"}, "dielectric constant κ": {"bar": "missed, with an error in a change of 37% (45% among films), against a bar of 15% and 90% for predicting no change", "least_change_taken_as_resolved": "57%"}, "Tauc gap": {"bar": "missed, with an error in a change of 23%, against a bar of 9% and 39% for predicting no change", "least_change_taken_as_resolved": "26%"}, "mean bond length": {"bar": "missed, with an error in a change of 2.7% among films, against a bar of 2% and 22% for predicting no change", "least_change_taken_as_resolved": "4%"}, "mean coordination number": {"bar": "missed, with an error in a change of 13% (15% among films), against a bar of 10% and 69% for predicting no change", "least_change_taken_as_resolved": "17%"}}}, "atoms_in_the_cell": {"Hf": 35, "N": 28, "O": 34, "Zr": 3}, "density_g_per_cm3": 9.671, "mean_coordination": 5.947, "mean_bond_length_angstrom": 2.133, "formation_energy_ev_per_atom": -2.765, "failures": ["It gave no elastic constants. They came out unstable, which this method's noise can cause."], "structure_from_the_learned_potential": {"cubic_cell_side_angstrom": 10.859, "positions_angstrom": {"Hf": [[7.315, 1.994, 2.759], [2.209, 9.769, 10.618], [7.989, 4.536, 5.681], [6.08, 5.403, 3.352], [8.646, 4.713, 0.453], [4.522, 8.554, 3.293], [2.208, 0.728, 3.69], [1.333, 8.181, 2.399], [6.96, 7.577, 1.155], [5.756, 3.114, 0.229], [2.911, 8.259, 5.828], [10.852, 3.189, 3.515], [5.494, 2.712, 5.305], [2.808, 2.838, 8.717], [1.221, 1.606, 0.533], [1.523, 6.919, 8.417], [9.302, 9.211, 7.989], [3.611, 3.551, 2.715], [0.025, 9.227, 5.267], [10.204, 3.732, 8.082], [5.052, 0.519, 8.81], [4.56, 8.275, 8.952], [7.533, 6.14, 8.705], [1.39, 0.528, 7.525], [4.339, 0.042, 5.961], [0.915, 5.016, 0.621], [7.229, 2.677, 8.075], [6.64, 8.431, 6.451], [9.898, 8.222, 0.042], [2.125, 3.243, 5.771], [3.913, 6.303, 0.867], [9.574, 6.464, 2.703], [4.734, 0.022, 1.358], [8.369, 0.84, 5.521], [10.64, 6.185, 5.906]], "N": [[5.257, 6.943, 2.336], [3.399, 1.037, 7.67], [5.964, 1.481, 6.982], [10.185, 4.438, 1.927], [1.043, 7.737, 6.471], [0.458, 9.512, 0.925], [9.029, 9.98, 9.887], [3.507, 4.022, 7.227], [7.695, 5.802, 2.066], [1.736, 2.488, 2.511], [4.908, 4.519, 1.35], [6.95, 3.593, 4.061], [5.317, 1.913, 1.876], [8.299, 6.695, 10.508], [5.248, 9.629, 7.633], [2.74, 7.8, 3.925], [8.702, 2.692, 6.562], [0.212, 6.856, 1.211], [3.675, 1.882, 4.755], [8.793, 8.428, 1.885], [1.034, 2.561, 7.527], [4.399, 10.067, 10.282], [1.428, 0.544, 9.6], [4.309, 4.522, 4.458], [5.03, 8.858, 5.234], [2.313, 10.238, 5.787], [8.927, 5.363, 7.376], [0.784, 4.492, 4.906]], "O": [[7.683, 8.104, 8.248], [3.011, 8.232, 1.204], [7.927, 0.35, 1.633], [2.553, 8.646, 8.973], [7.821, 10.123, 6.667], [6.547, 6.259, 5.188], [6.258, 4.15, 6.828], [2.653, 0.345, 1.279], [6.969, 4.267, 9.601], [9.26, 10.209, 4.357], [10.816, 7.542, 3.956], [7.715, 2.965, 0.95], [3.96, 10.517, 3.255], [10.267, 4.619, 10.007], [5.909, 9.361, 1.818], [9.368, 8.018, 6.147], [10.218, 1.261, 1.05], [5.386, 7.153, 10.468], [10.453, 10.53, 6.857], [0.909, 1.713, 4.917], [10.689, 7.93, 8.978], [6.736, 1.391, 9.734], [2.486, 5.16, 1.947], [0.683, 5.3, 7.617], [4.366, 2.305, 9.894], [5.809, 6.791, 7.696], [9.213, 5.528, 4.497], [2.374, 6.063, 10.167], [3.429, 6.926, 7.383], [0.788, 10.032, 3.423], [6.638, 0.974, 4.474], [9.08, 2.376, 9.17], [1.747, 3.318, 10.477], [9.2, 1.89, 3.718]], "Zr": [[4.652, 5.486, 6.42], [8.627, 0.921, 10.575], [9.672, 10.314, 2.334]]}}, "structure_relaxed_by_dft": {"cubic_cell_side_angstrom": 10.859, "positions_angstrom": {"Hf": [[7.254, 1.982, 2.792], [2.226, 9.753, 10.619], [7.999, 4.525, 5.686], [6.087, 5.421, 3.346], [8.631, 4.685, 0.44], [4.513, 8.552, 3.267], [2.22, 0.707, 3.681], [1.328, 8.171, 2.411], [6.954, 7.576, 1.134], [5.736, 3.114, 0.24], [2.917, 8.283, 5.85], [10.825, 3.161, 3.517], [5.431, 2.767, 5.374], [2.827, 2.842, 8.71], [1.231, 1.593, 0.542], [1.511, 6.914, 8.419], [9.292, 9.232, 8.005], [3.588, 3.587, 2.74], [10.854, 9.225, 5.259], [10.223, 3.719, 8.089], [5.052, 0.508, 8.759], [4.564, 8.271, 8.905], [7.523, 6.149, 8.714], [1.451, 0.506, 7.528], [4.465, 0.005, 5.836], [0.911, 5.004, 0.624], [7.233, 2.699, 8.1], [6.718, 8.345, 6.398], [9.908, 8.22, 0.036], [2.093, 3.228, 5.777], [3.917, 6.305, 0.848], [9.577, 6.435, 2.702], [4.742, 0.029, 1.343], [8.29, 0.856, 5.551], [10.641, 6.187, 5.899]], "N": [[5.265, 6.946, 2.315], [3.442, 1.081, 7.611], [6.037, 1.479, 6.973], [10.182, 4.423, 1.913], [1.029, 7.757, 6.469], [0.465, 9.513, 0.928], [9.03, 9.977, 9.908], [3.53, 4.007, 7.19], [7.695, 5.791, 2.037], [1.725, 2.485, 2.497], [4.9, 4.524, 1.374], [6.894, 3.581, 4.112], [5.291, 1.923, 1.882], [8.305, 6.687, 10.503], [5.22, 9.616, 7.56], [2.73, 7.82, 3.947], [8.727, 2.685, 6.599], [0.216, 6.853, 1.225], [3.651, 1.945, 4.717], [8.788, 8.421, 1.888], [1.051, 2.552, 7.538], [4.414, 10.044, 10.254], [1.485, 0.545, 9.611], [4.316, 4.605, 4.461], [5.078, 8.815, 5.203], [2.38, 10.27, 5.75], [8.925, 5.362, 7.382], [0.771, 4.485, 4.883]], "O": [[7.666, 8.113, 8.251], [3.028, 8.241, 1.237], [7.9, 0.356, 1.659], [2.542, 8.652, 8.955], [7.83, 10.116, 6.681], [6.598, 6.272, 5.192], [6.27, 4.168, 6.87], [2.664, 0.318, 1.312], [6.966, 4.278, 9.637], [9.235, 10.245, 4.378], [10.805, 7.538, 3.958], [7.691, 2.944, 0.985], [4.024, 10.551, 3.311], [10.283, 4.652, 10.002], [5.905, 9.353, 1.791], [9.315, 8.012, 6.125], [10.217, 1.238, 1.053], [5.391, 7.119, 10.426], [10.509, 10.489, 6.89], [0.897, 1.712, 4.894], [10.665, 7.91, 8.975], [6.722, 1.389, 9.733], [2.487, 5.185, 1.942], [0.696, 5.296, 7.579], [4.361, 2.29, 9.901], [5.813, 6.81, 7.663], [9.222, 5.497, 4.491], [2.383, 6.068, 10.158], [3.418, 6.928, 7.401], [0.77, 10.033, 3.43], [6.523, 0.949, 4.493], [9.079, 2.418, 9.231], [1.738, 3.298, 10.469], [9.135, 1.907, 3.745]], "Zr": [[4.646, 5.503, 6.429], [8.6, 0.938, 10.602], [9.64, 10.302, 2.347]]}}, "run_times": ["melt and quench on the learned potential PET-MAD-S 1.6 (with VASP's single points, to correct its pressure), 6 runs (100 atoms): 7,684 to 10,825 s each on 4 vCPUs (AMD EPYC).", "r²SCAN+rVV10 relaxation in VASP, 6 runs (100 atoms): 591 to 1,983 s each on 16 vCPUs (AMD EPYC, Intel Xeon).", "r²SCAN response to a field in VASP, 4 runs (100 atoms): 1,349 to 2,918 s each on 16 vCPUs (AMD EPYC, Intel Xeon).", "r²SCAN+rVV10 force constants in VASP, 4 runs (100 atoms): 606 to 1,204 s each on 16 vCPUs (Intel Xeon).", "r²SCAN+rVV10 elastic constants in VASP, 5 runs (100 atoms): 1,030 to 1,900 s each on 16 vCPUs (AMD EPYC, Intel Xeon).", "HSE06 levels in VASP, 4 runs (100 atoms): 208 to 482 s each on 16 vCPUs (AMD EPYC, Intel Xeon).", "r²SCAN optical spectrum in VASP, 4 runs (100 atoms): 585 to 1,104 s each on 16 vCPUs (AMD EPYC, Intel Xeon).", "r²SCAN+rVV10 elastic constants in VASP, with no result: 998 s on 16 vCPUs (Intel Xeon)."]}